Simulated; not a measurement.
{"formula": "Pr2Cu2Cd", "space_group": "C2/m", "property": "optical response and colour of a metal", "method": {"name": "r²SCAN", "program": "our DFT code", "known_error": "In our tests on 21 metals, its reflectance near 633 nm missed the measured one by 4 percentage points in the median, but by 19 to 28 in copper, TiN and AuAl₂, and in an earlier test by 38 in VN."}, "notes": ["The spectrum is that of independent particles, without local fields or spin–orbit coupling. The free electrons' damping isn't calculated, but taken as 0.1 eV. The transitions between bands are smeared by 0.1 eV, and their lifetimes, which would smooth peaks and dips, are left out.", "A reflectance is a flat surface's at normal incidence, and the colour is that of its mirror reflection in daylight. They and ε are means over polarisations. The film is free-standing and has that mean ε, and the sunlight is AM1.5G. The sphere is far smaller than the wavelength, and a value for a range is a mean over photon energy. The dip is the lowest clear local minimum from 390 to 750 nm, and its place is only rough.", "r²SCAN puts the filled d bands of Cu too high, so any transitions from them begin too low, in a true metal by some tenths of an eV. The 4f electrons of Pr are held in the core, so every transition from or to them is missing.", "The lowest plasmon is taken as the first energy at which ε₁ rises through zero with an ε₂ under 2, or under 5 if that zero is sharp. The strongest peak of energy loss can lie far higher. Over 8 eV ε₁ often grazes zero, so the plasmon can be many eV wide, and another zero could have counted. Its energy hasn't been tested against measurement.", "The remaining notes are on the crystal's structure and ground state.", "Pr is calculated as trivalent, with its 4f electrons held in the core, so their moment and levels are left out. Its PAW file is pslibrary's, regenerated with an added f projector that was set by agreement with VASP."], "values": {"unscreened_plasma_energy_of_free_electrons_eV": 3.69, "least_unscreened_plasma_energy_over_polarisations_eV": 3.24, "polarisation_of_plasmon_and_onset": "in the direction in which the crystal conducts best", "lowest_plasmon_eV": 12.0, "interband_onset_eV": null, "reflectance_percent": {"450 nm": 43, "550 nm": 53, "633 nm": 61, "650 nm": 62}, "permittivity_at_633_nm": {"ε1": -7.5, "ε2": 13}, "dip_in_reflectance": {"wavelength_nm": 440, "reflectance_percent": 43}, "interband_ε2": {"0.5 eV": 80, "0.75 eV": 59, "1 eV": 34, "1.25 eV": 28, "1.5 eV": 21, "2 eV": 12, "3 eV": 11, "5 eV": 6.1}, "plasmonic_quality_−ε1/ε2_at_633_nm": 0.58, "colour_CIELAB": {"L*": 78, "a*": 2, "b*": 10, "C*": 10}, "sunlight_absorbed_by_an_opaque_piece_percent": 37, "daylight_through_a_10_nm_film_percent": 37, "width_of_hyperbolic_range_eV": 0.0, "absorption_of_a_small_sphere_in_water_um2_per_um3": {"400 to 700 nm": 24, "700 to 1350 nm": 5.2}, "mean_interband_ε2_from_800_to_2500_nm": 42}, "structure": {"cell": {"a": 8.503, "b": 7.556, "c": 7.602, "beta": 106.26}, "sites": [["Pr", "4i", 0.1804, 0, 0.7346], ["Pr", "4i", 0.3121, 0, 0.2629], ["Cu", "8j", 0.1019, 0.2544, 0.4076], ["Cd", "4g", 0, 0.2586, 0]], "relaxed_in": "r²SCAN", "starting_structure": "a calculated one from the Materials Project"}, "ground_state": {"method": "r²SCAN", "program": "our DFT code", "energy_above_hull_meV_per_atom": 3, "magnetic_order_without_4f_moments": "none"}, "notes_on_the_results": {"notes": ["The free electrons' plasma energy is 3.69 eV (4.2 along a, 3.6 along b and 3.2 perpendicular to the ab plane). The plasmon is given for light polarised in the direction in which the crystal conducts best. That polarisation's ε₁ first rises through zero at 4.13 eV, but with an ε₂ of 5.6 that is too damped to count as a plasmon. The lowest zero that is sharp, or has little loss, is the plasmon at 12.00 eV.", "Up to 8 eV, the mean ε₂ of the transitions between bands has a local peak of 11 at 3.1 eV. For light polarised in the direction in which the crystal conducts best, the ε₂ of the transitions between bands is already over 1 at 0.3 eV, the lowest energy that is looked at, so no onset is given. A clear window, in which it stays under 1 just above the plasmon, is looked for only where the plasmon lies under 5 eV.", "At 633 nm, depending on the polarisation, the reflectance runs from 60 to 62%, a contrast of 2 points.", "The absorption of a small sphere of it in water has no strong, clear peak between 0.5 and 5 eV, but rises to 82 μm² per μm³ by 5 eV. The sphere's plasmon needs ε₁ near −3.5 and a small ε₂.", "From 2.64 eV to 3.11 eV, ε₁ is negative for one polarisation and positive for another, and that is the widest of several such stretches. But to count as hyperbolic it has to be larger in size than ε₂ in both, and no such range is 0.05 eV wide. Within that stretch it comes nearest at 2.92 eV, where ε is −2.5 + 8.0i along a and 3.5 + 12i along b."]}, "run_times": {"this_property": ["Our DFT code, r²SCAN single point with independent-particle optics (10 atoms, 300 k-points, 86 empty bands): 30 min on 16 vCPUs (AMD EPYC)."]}}